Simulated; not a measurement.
{"formula": "C10H16ClCuN4S2", "space_group": "C2/c", "property": "Bader charges", "method": {"name": "r²SCAN+rVV10, with Bader's analysis of the density", "program": "our DFT code", "known_error": "In our tests on over 100 crystals, our DFT code's and VASP's mean charges of an element differed by 0.01 e in the median, and by about 0.3 e at most, in perchlorates, where our DFT code's match a calculation with all the electrons."}, "notes": ["Sites are numbered by element in the order of the structure's list, and are given only where an element's atoms differ by 0.05 e or more.", "A Bader charge is not an oxidation state: in a salt it's usually smaller, and in an alloy it also counts how the atoms share the space.", "Our own script averages the atoms' charges, and gives any maximum of the density on a bond between two like atoms of a non-metal or metalloid to those atoms.", "The remaining notes are on the crystal's structure and ground state.", "r²SCAN binds monovalent Cu in halides too weakly against divalent Cu and the metal, by 0.3 to 0.5 eV for each Cu atom in our tests against measurement. So it makes the real CuCl, CuBr and CuI unstable, and halides with less Cu too stable.", "r²SCAN+rVV10 puts Cu's and Ag's filled d levels too high, so such a compound's gap is typically 0.6 to 1.1 eV too narrow, and can close."], "structure": {"cell": {"a": 10.024, "b": 9.302, "c": 15.852, "beta": 104.31}, "sites": [["N", "8f", 0.0582, 0.1854, 0.4944], ["N", "8f", 0.2187, 0.1279, 0.6083], ["H", "8f", 0.0374, 0.3689, 0.0709], ["H", "8f", 0.0824, 0.2004, 0.1248], ["H", "8f", 0.1175, 0.0462, 0.4018], ["H", "8f", 0.1107, 0.4493, 0.3025], ["H", "8f", 0.1479, 0.248, 0.0339], ["H", "8f", 0.1506, 0.2647, 0.2876], ["H", "8f", 0.1759, 0.4723, 0.9511], ["H", "8f", 0.2484, 0.0941, 0.7421], ["Cu", "4e", 0, 0.7768, 0.25], ["C", "8f", 0.0595, 0.2556, 0.0622], ["C", "8f", 0.1072, 0.2134, 0.5805], ["C", "8f", 0.1396, 0.0834, 0.4684], ["C", "8f", 0.1929, 0.3722, 0.3041], ["C", "8f", 0.2398, 0.0475, 0.5397], ["S", "8f", 0.0459, 0.3384, 0.6401], ["Cl", "4e", 0, 0.0183, 0.25]], "relaxed_in": "r²SCAN+rVV10", "starting_structure": "a measured one from the Crystallography Open Database"}, "values": {"mean_charges_e": {"N": -1.32, "H": 0.09, "Cu": 0.51, "C": 0.43, "S": -0.13, "Cl": -0.72}, "charges_of_unlike_sites_e": {"H1": 0.07, "H2": 0.08, "H3": 0.18, "H4": 0.05, "H5": 0.05, "H6": 0.08, "H7": 0.14, "H8": 0.09, "C1": 0.32, "C2": 0.75, "C3": 0.37, "C4": 0.31, "C5": 0.37}, "mean_basin_volumes_Å3": {"N": 10.9, "H": 6.3, "Cu": 18.1, "C": 9.6, "S": 29.7, "Cl": 32.2}}, "ground_state": {"method": "r²SCAN+rVV10", "program": "our DFT code", "energy_above_hull_meV_per_atom": 186, "magnetic_order": "none"}, "notes_on_the_results": {"notes": ["The basins leave out 2% of the cell, where the density is under 0.001 electrons per bohr³."]}, "run_times": {"this_property": ["Our DFT code, r²SCAN+rVV10 single point with Bader charges (68 atoms, 72 k-points): 72 s on 16 vCPUs (Intel Xeon)."]}}